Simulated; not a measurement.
{"formula": "La2Rh3Sn5", "space_group": "Ibam", "property": "surface energy and work function", "of": {"face": "(1 0 1)", "termination": "Rh, with Sn at 0.32 Å beneath it as cut"}, "method": {"name": "r²SCAN on a slab", "program": "dft", "known_error": "In our r²SCAN tests, work functions were 0.2 eV too low on average and up to 0.7 (37 faces of 16 crystals), and five elements' mean surface energies within 21% of measurement; compounds' are untested."}, "notes": ["The surface stress is rough: in our test on one face of a metal, it went from 0.8 to 1.9 N/m with the mesh and the thickness.", "The cut breaks 12.2 La–Sn (3.44 to 3.53 Å), 7.3 Rh–Sn (2.65 to 2.69 Å), 6.1 Sn–Sn (2.98 to 3.23 Å), 4.9 La–Rh (3.49 Å) and 1.2 Rh–Rh (3.23 Å) bonds per nm², for the two new faces together.", "The slab is bare and stoichiometric. A learned potential (PET-OMat) chose its cut and starting positions, from which r²SCAN relaxed it. A reconstruction may have been missed, and no other thickness was tried.", "The values leave out spin–orbit coupling."], "caution": "Some of these results are doubtful; see the notes after them.", "structure": {"cell": {"a": 10.927, "b": 12.909, "c": 6.456}, "sites": [["La", "8j", 0.2295, 0.3579, 0], ["Rh", "4a", 0, 0, 0.25], ["Rh", "8j", 0.1075, 0.6399, 0], ["Sn", "4b", 0.5, 0, 0.25], ["Sn", "8g", 0, 0.225, 0.25], ["Sn", "8j", 0.1642, 0.0891, 0]], "relaxed_in": "r²SCAN", "starting_structure": "a measured one from the Crystallography Open Database", "slab": {"atoms": 80, "thickness_A": 11.1, "surface_cell": {"a": 9.05, "b": 18.1, "gamma": 91.0}}}, "values": {"surface_energy_J_per_m2": 0.92, "work_function_eV": 4.01, "tensile_surface_stress_averaged_over_directions_N_per_m": 0.8, "outer_atoms_move_out_from_slab_middle_A": {"Rh": -0.7}}, "ground_state": {"method": "r²SCAN", "program": "dft", "energy_above_hull_meV_per_atom": 0, "magnetic_order": "antiferromagnetic", "kind_of_order_is_decided_in_this_method": false}, "notes_on_the_results": {"notes": ["Relaxing forms new La–Rh bonds of 2.60 Å in place of severed ones.", "The slab loses the crystal's weak moments, of up to 0.24 μB, so its energy is counted from the crystal without them. A run can lose moments even where they would lower its energy, so a slab with moments may be lower.", "The remaining notes are on the crystal's structure and ground state.", "Learned potentials relaxed some other structures of this formula and put them higher, and DFT didn't calculate them, so one may still be lower.", "The magnetic order is undecided, since the lowest states are too close to rank with confidence. DFT often gives a metal weak moments that the real one lacks, so this one's may not be real."]}, "run_times": {"this_property": ["The learned potential PET-OMat, first guess at the structure, which DFT may not use (40 atoms): 12 s on 4 vCPUs (Intel Xeon).", "The learned potential PET-OMat, screening and relaxations of candidate slabs, 3 runs (at most 96 atoms): from 78 s (1 face) to 3.5 min (7 faces) on 16 vCPUs (AMD EPYC), summing to 7.2 min.", "r²SCAN relaxation in a fixed cell, 7 runs (spin-polarised, cell with vacuum): from 5.4 min (80 atoms, 8 k-points, 6 steps) to 16 min (80 atoms, 12 k-points, 8 steps) on 16 vCPUs, summing to 58 min.", "r²SCAN single point, 9 runs: from 3.2 min (40 atoms, 216 k-points, spin-polarised) to 16 min (80 atoms, 30 k-points, spin-polarised, cell with vacuum) on 16 vCPUs, summing to 66 min.", "r²SCAN single point (80 atoms, 120 k-points, spin-polarised): 3.9 min on 32 vCPUs (AMD EPYC).", "Together these used 37 vCPU-hours.", "These runs were for 5 cuts of its faces together."]}}